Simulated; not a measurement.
{"formula": "AgNiCo3O8", "space_group": "C2/m", "property": "electric field gradients and quadrupole couplings", "method": {"name": "r²SCAN+U (U = 2.4 eV on Ni and 2.3 eV on Co)", "program": "our DFT code", "known_error": "In our tests on 74 crystals, none a known magnet or with a U, 83 quadrupole couplings lay typically 10% from the measured ones, but small ones can be far off, and in four salts with nearly degenerate d orbitals Fe's Mössbauer splittings were mostly 1.6 to 3 times too large."}, "notes": ["The gradients are for atoms at rest. Vzz is the tensor's principal value of largest size. A coupling is the size of eQVzz/h, for the isotope's tabulated quadrupole moment Q (Stone, IAEA, INDC(NDS)-0833, 2021). A site's number counts its element's sites in the structure's order.", "The gradient at Ni is less sure than the known error says. In our repeats of gradients over 0.3 × 10²¹ V/m² that passed our other checks, our DFT code's and VASP's sizes differed by over a quarter at 17 of 48 sites of Ni and 12 of 44 of Ir, against 4% of all others.", "The gradients are those of the magnetic state, whose order, uneven filling of the orbitals or slight distortion can give a site a gradient or an asymmetry that the structure's symmetry forbids. Where it makes a site's atoms differ, the largest is given. An NQR line leaves out the hyperfine field of that order, which would split it.", "The remaining notes are on the crystal's structure and ground state.", "In our tests on oxides, the gap in r²SCAN with a U missed measured ones by 0.5 eV on average, and was about as often too wide as too narrow.", "r²SCAN+U can choose the wrong magnetic order, or give one to a crystal that really has none.", "With a U, an order of the d orbitals can distort a crystal far more than it really does."], "caution": "Some of these results are doubtful; see the notes after them.", "values": {"sites": {"Ag": {"Vzz_1e21_V_per_m2": -2.71, "asymmetry": 0.8}, "Ni": {"Vzz_1e21_V_per_m2": 1.01, "asymmetry": 0.15, "isotope": "61Ni", "quadrupole_coupling_size_MHz": 3.94, "highest_NQR_line_MHz": 1.98}, "Co1": {"Vzz_1e21_V_per_m2": -0.99, "asymmetry": 0.91, "Vzz_axis": "at 56° to its shortest bond (to O)", "isotope": "59Co", "quadrupole_coupling_size_MHz": 10.1, "highest_NQR_line_MHz": 1.97}, "Co2": {"Vzz_1e21_V_per_m2": 13.1, "asymmetry": 0.65, "Vzz_axis": "at 57° to its shortest bond (to O)", "isotope": "59Co", "quadrupole_coupling_size_MHz": 133, "highest_NQR_line_MHz": 27.3}, "O1": {"Vzz_1e21_V_per_m2": -4.66, "asymmetry": 0.37, "isotope": "17O", "quadrupole_coupling_size_MHz": 2.89, "highest_NQR_line_MHz": 0.844}, "O2": {"Vzz_1e21_V_per_m2": -2.54, "asymmetry": 0.35, "isotope": "17O", "quadrupole_coupling_size_MHz": 1.57, "highest_NQR_line_MHz": 0.46}, "O3": {"Vzz_1e21_V_per_m2": -5.23, "asymmetry": 0.85, "isotope": "17O", "quadrupole_coupling_size_MHz": 3.23, "highest_NQR_line_MHz": 0.877}}}, "structure": {"cell": {"a": 9.817, "b": 5.621, "c": 5.834, "beta": 112.4}, "sites": [["Ag", "2a", 0, 0, 0], ["Ni", "2d", 0, 0.5, 0.5], ["Co", "2c", 0, 0, 0.5], ["Co", "4f", 0.25, 0.25, 0.5], ["O", "4i", 0.207, 0, 0.6735], ["O", "4i", 0.2951, 0, 0.3291], ["O", "8j", 0.0451, 0.2398, 0.3141]], "relaxed_in": "r²SCAN+U (U = 2.4 eV on Ni and 2.3 eV on Co)", "starting_structure": "a calculated one, made by putting other elements into a structure from the Materials Project or the Crystallography Open Database and relaxing it with the learned potential PET-OMat"}, "ground_state": {"method": "r²SCAN+U", "program": "our DFT code", "energy_above_hull_meV_per_atom": 108, "magnetic_order": "antiferromagnetic"}, "notes_on_the_results": {"notes": ["By Löwdin's projections, Co1's d orbitals hold 7.29 electrons, and dxy + dx²−y² − (dxz + dyz)/2 − dz² is −0.12, with z along the axis of Vzz; Co2's d orbitals hold 7.07 electrons, and dxy + dx²−y² − (dxz + dyz)/2 − dz² is +0.35, with z along the axis of Vzz. These counts move charge from anions to cations, so they compare only between sites with like neighbours, and to about 0.03 electron. A positive imbalance makes Vzz more positive, but uneven p orbitals, which aren't counted, often outweigh it.", "Where the asymmetry is near 1, Vzz's sign and axis say little.", "The remaining notes are on the crystal's structure and ground state.", "The crystal's relaxation began in space group R-3m with 13 atoms in the primitive cell, and didn't keep that symmetry.", "The electrons with a U may settle in several states, and this is the lowest that a search found in this cell."]}, "run_times": {"this_property": ["Our DFT code, r²SCAN+U single point with electric field gradients, 2 runs (26 atoms, spin-polarised): 2.0 min (192 k-points) and 3.4 min (324 k-points) on 16 vCPUs (AMD EPYC).", "Our DFT code, r²SCAN+U single point (26 atoms, 288 k-points, spin-polarised): 3.8 min on 16 vCPUs (AMD EPYC).", "Together these used 2.5 vCPU-hours."]}}